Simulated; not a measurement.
{"formula": "AgNi(O2)2", "space_group": "P-1", "property": "electric field gradients and quadrupole couplings", "method": {"name": "r²SCAN+U (U = 2.4 eV on Ni)", "program": "our DFT code", "known_error": "In our tests on 74 crystals, none a known magnet or with a U, 83 quadrupole couplings lay typically 10% from the measured ones, but small ones can be far off, and in four salts with nearly degenerate d orbitals Fe's Mössbauer splittings were mostly 1.6 to 3 times too large."}, "notes": ["The gradients are for atoms at rest. Vzz is the tensor's principal value of largest size. A coupling is the size of eQVzz/h, for the isotope's tabulated quadrupole moment Q (Stone, IAEA, INDC(NDS)-0833, 2021). A site's number counts its element's sites in the structure's order.", "The gradient at Ni is less sure than the known error says. In our repeats of gradients over 0.3 × 10²¹ V/m² that passed our other checks, our DFT code's and VASP's sizes differed by over a quarter at 17 of 48 sites of Ni and 12 of 44 of Ir, against 4% of all others.", "The gradients are those of the magnetic state, whose order, uneven filling of the orbitals or slight distortion can give a site a gradient or an asymmetry that the structure's symmetry forbids. Where it makes a site's atoms differ, the largest is given. An NQR line leaves out the hyperfine field of that order, which would split it.", "The remaining notes are on the crystal's structure and ground state.", "r²SCAN+U can choose the wrong magnetic order, or give one to a crystal that really has none."], "caution": "Some of these results are doubtful; see the notes after them.", "values": {"sites": {"Ag": {"Vzz_1e21_V_per_m2": -3.18, "asymmetry": 0.29}, "Ni": {"Vzz_1e21_V_per_m2": -1.7, "asymmetry": 0.27, "isotope": "61Ni", "quadrupole_coupling_size_MHz": 6.65, "highest_NQR_line_MHz": 3.36}, "O1": {"Vzz_1e21_V_per_m2": 27.5, "asymmetry": 0.45, "Vzz_axis": "towards a neighbouring O", "isotope": "17O", "quadrupole_coupling_size_MHz": 17.0, "highest_NQR_line_MHz": 4.92}, "O2": {"Vzz_1e21_V_per_m2": 25.2, "asymmetry": 0.11, "Vzz_axis": "towards a neighbouring O", "isotope": "17O", "quadrupole_coupling_size_MHz": 15.6, "highest_NQR_line_MHz": 4.67}, "O3": {"Vzz_1e21_V_per_m2": 24.6, "asymmetry": 0.17, "Vzz_axis": "towards a neighbouring O", "isotope": "17O", "quadrupole_coupling_size_MHz": 15.2, "highest_NQR_line_MHz": 4.54}, "O4": {"Vzz_1e21_V_per_m2": 28.0, "asymmetry": 0.46, "Vzz_axis": "towards a neighbouring O", "isotope": "17O", "quadrupole_coupling_size_MHz": 17.4, "highest_NQR_line_MHz": 5.01}}}, "structure": {"cell": {"a": 4.973, "b": 4.996, "c": 5.866, "alpha": 74.03, "beta": 67.68, "gamma": 89.39}, "sites": [["Ag", "2i", 0.0975, 0.3727, 0.2441], ["Ni", "2i", 0.4054, 0.1205, 0.7474], ["O", "2i", 0.0221, 0.2178, 0.7178], ["O", "2i", 0.2326, 0.9809, 0.1492], ["O", "2i", 0.3702, 0.7521, 0.6484], ["O", "2i", 0.4709, 0.5102, 0.7756]], "relaxed_in": "r²SCAN+U (U = 2.4 eV on Ni)", "starting_structure": "a calculated one from the Alexandria database"}, "ground_state": {"method": "r²SCAN+U", "program": "our DFT code", "energy_above_hull_meV_per_atom": 158, "magnetic_order": "antiferromagnetic"}, "notes_on_the_results": {"notes": ["By Löwdin's projections, O1's p orbital along the axis of Vzz holds 1.07 electrons, and the two across it 1.81 each on average; O2's p orbital along the axis of Vzz holds 1.10 electrons, and the two across it 1.79 each on average; O4's p orbital along the axis of Vzz holds 1.06 electrons, and the two across it 1.80 each on average. These counts move charge from anions to cations, so they compare only between sites with like neighbours, and to about 0.03 electron. In our tests such counts followed large changes of a gradient, but not always those of about 10%.", "At Ag and Ni, a coarser mesh of k-points may change the gradient by up to a quarter, or by 0.04 × 10²¹ V/m² where it is small.", "The remaining notes are on the crystal's structure and ground state.", "The electrons with a U may settle in several states, and this is the lowest that a search found in this cell.", "The crystal comes out as a metal with its U, which suits insulators: a U favours moments, and an order of charges or orbitals that would open a gap can be missed."]}, "run_times": {"this_property": ["Our DFT code, r²SCAN+U single point with electric field gradients, 2 runs (12 atoms, spin-polarised): 2.4 min (720 k-points) and 4.8 min (1,690 k-points) on 16 vCPUs (AMD EPYC).", "Our DFT code, r²SCAN+U single point (12 atoms, 768 k-points, spin-polarised): 2.8 min on 16 vCPUs (AMD EPYC).", "Together these used 2.7 vCPU-hours."]}}